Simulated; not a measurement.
{"formula": "BaSr2GaO4F", "space_group": "I4/mcm", "property": "point defect", "of": {"defect": "interstitial H"}, "method": {"name": "HSE06 supercell at one k-point, with the atoms held where r²SCAN left them after a search in PBEsol, and corrected for its size", "program": "VASP 6.6.1, with our DFT code for the band gap and the permittivities, and pydefect 0.10.1 for the correction", "known_error": "Hydrogen's levels were 0.09 eV from measured ones on average in eight semiconductors, though in wide gaps it came out deep where a shallow state is also seen."}, "notes": ["Charges from +1 to −1 were calculated, in a supercell of 72 atoms whose images lie 9.8 Å apart. There, at one mean-value k-point, away from Γ, VASP relaxed ten defect structures with PBEsol, and then, with r²SCAN, the best at each charge that the defect held. A relaxation stops, often at its first step in the second functional, once it is predicted to gain under 4 meV more in the first or 8 meV in the second, and that gain is counted. One that runs out of steps may have up to 50 meV left. The size correction (after Kumagai and Oba) uses a static permittivity of 13.5 to 14.7 by axis.", "Only its likeliest places were calculated, so a lower one may have been missed. Only the nearest neighbours are listed, so longer bonds may be left out.", "The remaining notes are on the crystal's structure and ground state.", "The gap in r²SCAN is typically 20 to 30% too narrow, by our tests."], "caution": "Some of these results are doubtful; see the notes after them.", "values": {"host_band_gap_eV": 5.73, "stable_charges": [1, -1], "transition_levels": [{"charges": "+1/-1", "above_valence_band_eV": 4.23, "below_conduction_band_eV": 1.5}]}, "structure": {"cell": {"a": 6.904, "c": 11.427}, "sites": [["Ba", "4a", 0, 0, 0.25], ["Sr", "8h", 0.1676, 0.6676, 0], ["Ga", "4b", 0, 0.5, 0.25], ["O", "16l", 0.1432, 0.6432, 0.3577], ["F", "4c", 0, 0, 0]], "relaxed_in": "r²SCAN", "starting_structure": "a calculated one from the Materials Cloud three-dimensional crystals database, as copied in the data set Massive Atomic Diversity"}, "ground_state": {"method": "r²SCAN", "program": "our DFT code", "energy_above_hull_meV_per_atom": 0, "magnetic_order": "none"}, "notes_on_the_results": {"notes": ["VASP then ran HSE06 on four of the defect's structures and on the perfect cell, with the atoms held. Those are the states that were stable in r²SCAN or might become so, and the hybrid hasn't tested any other charge. The valence-band top is the perfect cell's highest level, moved by r²SCAN's step from its k-point to the true top, and the gap of 5.7 eV is HSE06's by our DFT code.", "As the Fermi level rises through the gap, the defect's charge goes from +1 to −1. (+1/−1) lies 4.23 eV above the valence-band top and 1.50 eV below the conduction-band bottom. It takes more than one electron at once (negative U), and there the charge 0 lies 1.16 eV higher.", "Counting from the valence-band top, the study from r²SCAN's energies, in the same gap, has (+1/−1) at 4.13 eV.", "At a charge of +1, it has 1 O at 1.06 Å. At a charge of −1, it has 1 Ga at 1.63 Å and 1 Sr at 2.17 Å.", "HSE06 often makes so wide a gap too narrow, by a few tenths of an eV or, in the widest, by over 2 eV, so levels may lie further from one edge or both than is given, and one just inside the true gap may be missed."]}, "run_times": {"this_property": ["Our DFT code, r²SCAN single point (18 atoms, 32 k-points): 5 s on 4 vCPUs (Intel Xeon 6975P-C).", "Our DFT code, HSE06 single point with band energies (18 atoms, 3×3×3 k-mesh, bands at 1 k-point): 40 s on 16 vCPUs (AMD EPYC).", "Our DFT code, r²SCAN single point with band energies (18 atoms, 75 k-points, bands at 4 k-points): 12 s on 4 vCPUs (AMD EPYC).", "Our DFT code, r²SCAN DFPT Γ-point phonons, permittivity and Born charges with their ground state (18 atoms, 32 k-points, further k-points of its own for the field's response): 28 s on 16 vCPUs (AMD EPYC).", "pydefect, finite-size charge corrections, 18 runs: 2 to 3 s each on 4 vCPUs, summing to 40 s.", "Its runs, timed or not, include those on the perfect crystal, and the semilocal search for the defect's structures."]}}